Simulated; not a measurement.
{"formula": "SiC", "space_group": "P6_3mc", "property": "point defect", "of": {"defect": "Si on C's site", "site": ["C", "2b", "1/3", "2/3", 0.2186]}, "method": {"name": "r²SCAN supercell at one k-point, searched from several starting structures in PBEsol, corrected for its size, and set against HSE06's band edges", "program": "VASP 6.6.1, with our DFT code for the band edges and the permittivity, and pydefect 0.10.1 for the correction", "known_error": "This sort of defect wasn't checked systematically, but donors' levels deeper than 0.1 eV were 0.4 eV from measured ones on average, and anion vacancies' 0.6 eV; formation energies were 0.5 eV off for Schottky and Frenkel pairs, nearly all in halides, and a like calculation of neutral oxygen vacancies was 0.8 eV off."}, "notes": ["An electron that might trap itself beside it wasn't sought. Only the nearest neighbours are listed, so longer bonds may be left out. An element's sites are numbered in the order in which the structure lists them.", "The remaining notes are on the crystal's structure and ground state.", "The gap in r²SCAN is typically 20 to 30% too narrow, by our tests."], "caution": "Some of these results are doubtful; see the notes after them.", "values": {"stable_charges": null, "transition_levels": null, "formation_energy_with_fermi_level_at_valence_band_top_eV": null, "formation_energy_with_fermi_level_in_mid_gap_eV": null}, "structure": {"cell": {"a": 3.079, "c": 20.137}, "sites": [["Si", "2a", 0, 0, 0], ["Si", "2b", "1/3", "2/3", 0.1249], ["Si", "2b", "1/3", "2/3", 0.3751], ["Si", "2b", "1/3", "2/3", 0.75], ["C", "2a", 0, 0, 0.0938], ["C", "2b", "1/3", "2/3", 0.2186], ["C", "2b", "1/3", "2/3", 0.4688], ["C", "2b", "1/3", "2/3", 0.844]], "relaxed_in": "r²SCAN", "starting_structure": "a measured one from the Crystallography Open Database"}, "ground_state": {"method": "r²SCAN", "program": "our DFT code", "energy_above_hull_meV_per_atom": 0, "magnetic_order": "none"}, "notes_on_the_results": {"notes": ["Charges from +2 to −2 were calculated, in a supercell of 144 atoms whose images lie 9.2 Å apart. There, at one mean-value k-point, away from Γ, VASP relaxed 51 defect structures with PBEsol, and then, with r²SCAN, the best at each charge that the defect held. A relaxation stops, often at its first step in the second functional, once it is predicted to gain under 4 meV more in the first or 8 meV in the second, and that gain is counted. One that runs out of steps may have up to 50 meV left. The size correction (after Kumagai and Oba) uses a static permittivity of 9.8 to 10.1 by axis. Each of three sites of C had its own search through the charges. The numbers here are for the site C2, on which the defect costs least in PBEsol at a charge of 0. Of the four sites that C has, only three were calculated.", "The band edges are HSE06's, by our DFT code, 2.7 eV apart. Aligned by the mean electrostatic potential, HSE06's valence-band top lies 0.49 eV below r²SCAN's, and its conduction-band bottom 0.02 eV above r²SCAN's, whose gap is 2.14 eV with the supercell's settings. Unless it is said below, a deep level stays put while those edges move, so its depth changes by that edge's shift.", "The defect's levels aren't settled, since the search for a trapped hole found only one that has at most a quarter of its orbital on any one atom, and whose depth this method can't give. Such a carrier can still be a small polaron that one atom shares with its neighbours. By r²SCAN or r²SCAN+rVV10, with the self-interaction taken out, most that we examined had over two thirds of their orbital on seven atoms.", "What follows is what came out all the same, and none of it is settled. As the Fermi level rises through the gap, the defect's charge goes from +2 to 0. (+2/0) lies 0.51 eV above the valence-band top and 2.14 eV below the conduction-band bottom. It takes more than one electron at once (negative U), and there the charge +1 lies at most 0.51 eV higher (as 0 with a free hole).", "At a charge of 0, it has 4 Si at 2.13 Å, where C had 4 Si at 1.89 Å. At a charge of +2, it has 4 Si at 2.14 to 2.28 Å, where C had 4 Si at 1.89 Å.", "Formation energy, not settled: 3.98 eV with the Fermi level in mid-gap (2.95 eV at the valence-band top and 3.98 eV at the conduction-band bottom), under the conditions of growth that favour the defect most, with chemical potentials, counted from the elements at 0 K, of 0.00 eV for Si and −0.60 eV for C, in equilibrium with elemental Si. Under the conditions that favour it least, it costs 1.20 eV more.", "The levels on the other sites are only for information, and are from r²SCAN's energies, counted from HSE06's valence-band top. On C3 it costs 0.01 eV more in mid-gap, and has (+2/0) at 0.53 eV, though that isn't settled. On C4 it costs 0.02 eV more in mid-gap, and has (+2/0) at 0.52 eV, though that isn't settled. On C3 and C4 the levels aren't settled, since the search for a trapped hole found only one that has at most a quarter of its orbital on any one atom, and whose depth this method can't give. Such a carrier can still be a small polaron that one atom shares with its neighbours. By r²SCAN or r²SCAN+rVV10, with the self-interaction taken out, most that we examined had over two thirds of their orbital on seven atoms. So a lower state on another site may have been missed.", "These further numbers aren't settled. A state at a charge of +1 isn't counted, since a carrier might trap itself more deeply. If it is counted, then by r²SCAN's own states, at +2, +1 and 0, (+2/+1) lies 0.23 eV above the valence-band top, and (+1/0) lies 0.80 eV above the valence-band top. At a charge of +1 the search for a trapped hole found one that is bound by 0.76 eV, but only 24% of it lies on its leading atom. The distortion that traps the hole costs 0.36 eV, so that its light would peak at 1.53 eV.", "The remaining notes are on the crystal's structure and ground state.", "One structure of this formula that might lie lower, SiC (a second form in space group R3m, with 98 atoms in its primitive cell), went uncalculated, so the energy above the hull may be too low."]}, "run_times": {"this_property": ["Our DFT code, r²SCAN single point (16 atoms, 128 k-points): 8 s on 4 vCPUs (AMD EPYC).", "Our DFT code, HSE06 single point (16 atoms, 128 k-points): 29 s on 16 vCPUs (AMD EPYC).", "Our DFT code, r²SCAN single point with band energies (16 atoms, 200 k-points, bands at 4 k-points): 8 s on 4 vCPUs (AMD EPYC).", "Our DFT code, r²SCAN DFPT Γ-point phonons, permittivity and Born charges with their ground state (16 atoms, 128 k-points, further k-points of its own for the field's response): 30 s on 16 vCPUs (AMD EPYC).", "pydefect, finite-size charge corrections, 69 runs: 2 to 10 s each on 4 vCPUs, summing to 4.0 min.", "Its runs, timed or not, include those on the perfect crystal, and any on an element, but not those behind its hull of competing phases."]}}